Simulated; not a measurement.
{"formula": "Ti5Os4Be", "space_group": "P4/mmm", "property": "electric field gradients and quadrupole couplings", "method": {"name": "r²SCAN", "program": "dft", "known_error": "These runs use's own PAW data, which differ from the ground state's."}, "notes": ["The gradients are for atoms at rest. Vzz is the tensor's principal value of largest size. A coupling is the size of eQVzz/h, for the isotope's tabulated quadrupole moment Q (Stone, IAEA, INDC(NDS)-0833, 2021). A site's number counts its element's sites in the structure's order.", "Spin–orbit coupling is left out, which can move the gradients at and beside Os. In our tests it moved some heavy elements' by next to nothing, and Bi's in Bi₂Se₃ by over half."], "caution": "Some of these results are doubtful; see the notes after them.", "structure": {"cell": {"a": 3.073, "c": 15.088}, "sites": [["Ti", "1a", 0, 0, 0], ["Ti", "2g", 0, 0, 0.2041], ["Ti", "2g", 0, 0, 0.4071], ["Os", "2h", 0.5, 0.5, 0.1025], ["Os", "2h", 0.5, 0.5, 0.3079], ["Be", "1d", 0.5, 0.5, 0.5]], "relaxed_in": "r²SCAN", "starting_structure": "a calculated one from the Alexandria database"}, "values": {"sites": {"Ti1": {"Vzz_1e21_V_per_m2": -0.18, "asymmetry": 0.0, "isotope": "49Ti", "quadrupole_coupling_size_MHz": 1.08, "highest_NQR_line_MHz": 0.232}, "Ti2": {"Vzz_1e21_V_per_m2": 0.01}, "Ti3": {"Vzz_1e21_V_per_m2": -0.06, "asymmetry": 0.0, "isotope": "49Ti", "quadrupole_coupling_size_MHz": 0.367, "highest_NQR_line_MHz": 0.079}, "Os1": {"Vzz_1e21_V_per_m2": 1.45, "asymmetry": 0.0, "Vzz_axis": "along c", "isotope": "189Os", "quadrupole_coupling_size_MHz": 30.2, "highest_NQR_line_MHz": 15.1}, "Os2": {"Vzz_1e21_V_per_m2": -0.61, "asymmetry": 0.0, "Vzz_axis": "along c (towards a neighbouring Be)", "isotope": "189Os", "quadrupole_coupling_size_MHz": 12.6, "highest_NQR_line_MHz": 6.32}, "Be": {"Vzz_1e21_V_per_m2": 0.09, "asymmetry": 0.0, "isotope": "9Be", "quadrupole_coupling_size_MHz": 0.118, "highest_NQR_line_MHz": 0.059}}}, "ground_state": {"method": "r²SCAN", "program": "dft", "energy_above_hull_meV_per_atom": 13, "magnetic_order": "none"}, "notes_on_the_results": {"notes": ["At Os2, a coarser mesh of k-points changes the gradient by 5%.", "By Löwdin's projections in the DFT code, Os1's d orbitals hold 7.09 electrons, and dxy + dx²−y² − (dxz + dyz)/2 − dz² is −0.01, with z along the axis of Vzz; Os2's d orbitals hold 7.04 electrons, and dxy + dx²−y² − (dxz + dyz)/2 − dz² is +0.02, with z along the axis of Vzz. These counts move charge from anions to cations, so they compare only between sites with like neighbours, and to about 0.03 electron. A positive imbalance makes Vzz more positive, but uneven p orbitals, which aren't counted, often outweigh it.", "At Ti1, Ti2, Ti3 and Be, a coarser mesh of k-points may change the gradient by up to a quarter, or by 0.04 × 10²¹ V/m² where it is small.", "We haven't compared a gradient at Os1 and Os2 with measurement, so the known error doesn't cover it.", "At Ti2 the asymmetry comes out as 0.00, and 49Ti's coupling and highest NQR line as 0.042 and 0.009 MHz. Only Vzz is given as a value, and it shows only that the gradient is near zero, since in a metal so small a one may be mostly the k-mesh's noise."]}, "run_times": {"this_property": ["r²SCAN single point with electric field gradients (10 atoms, 2,888 k-points): 3.9 min on 4 vCPUs (Intel Xeon).", "r²SCAN single point with electric field gradients on a coarser k-mesh as a check (10 atoms, 1,350 k-points): 44 s on 4 vCPUs (Intel Xeon).", "r²SCAN single point (10 atoms, 676 k-points): 34 s on 4 vCPUs (Intel Xeon).", "Together these used 21 vCPU-minutes."]}}